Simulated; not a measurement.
{"formula": "Ba2AuPaTe5", "space_group": "Cmc2_1", "property": "relaxed structure and formation energy", "method": {"name": "r²SCAN+rVV10", "program": "dft", "known_error": "On compounds of Pa to Cm in our tests, with or without rVV10, it missed over 50 measured formation enthalpies by 0.07 to 0.08 eV per atom and 147 volumes by 2.2% on average. Its competing phases and elements may have used any of our builds. Put on one zero, their energies agreed within 0.13 meV per atom in nine of ten, but about one magnetic run in fifty ended in another state."}, "notes": ["A learned potential took the relaxation's first steps, and DFT finished it. No distortion of lower symmetry was looked for, except any that an order of spins or orbitals brings, so the crystal may be unstable against one.", "The values with spin–orbit coupling rest on a further run, with no atom moved. All the others leave it out. With Pa to Cm we haven't tested the coupling's effect on the formation energy against measurement, and it can differ much between functionals and between programs.", "The hull is built from a list of measured and predicted phases of these elements, in the same method. Most of those were relaxed by a learned potential and then loosely by DFT, which in a few left the potential's cell as it was.", "In our tests the cohesive energies of 22 transition metals missed by 0.4 eV per atom on average, and a compound carries its elements' errors in proportion.", "In our tests the cohesive energies of Th to Cm missed by up to 1 eV per atom.", "A label such as Ba1 counts that element's sites, in the structure's order.", "The formation energy is relative to bcc Ba, fcc Au, tetragonal Pa and trigonal Te.", "Our list of phases has no other structure of this formula, so none was compared.", "Few compounds of Pa have been made, so a missing competing phase is likelier than usual.", "Protactinium has no stable isotope, so this crystal is radioactive.", "Its band edges weren't searched for again with spin–orbit coupling, so its gap with that may be too wide. Its two gaps alone don't show whether spin–orbit coupling has inverted the bands.", "Without spin–orbit coupling, a narrow gap in r²SCAN+rVV10 of a compound of Sb, Te, Hg or Tl can be too wide as well as too narrow.", "With spin–orbit coupling a gap in r²SCAN+rVV10 is usually too narrow, unless the bands are inverted, so it needn't be nearer the real one than the gap without."], "caution": "Some of these results are doubtful; see the notes after them.", "values": {"formation_energy_eV_per_atom": -1.331, "energy_above_hull_meV_per_atom": 0, "cohesive_energy_eV_per_atom": 4.4, "band_gap_eV": 0.29, "gap_is_direct": false, "least_direct_gap_eV": 0.36, "density_g_per_cm3": 7.15, "volume_Å3_per_atom": 34.61, "magnetic_order": "none", "formation_energy_with_spin_orbit_eV_per_atom": -1.337, "band_gap_with_spin_orbit_eV": 0.05, "least_direct_gap_with_spin_orbit_eV": 0.21, "dimensions_of_bonding": 3, "is_polar": true, "nearest_neighbours_Å": {"Au–Te": 2.75, "Pa–Te": 2.93, "Ba–Te": 3.35}, "neighbours": {"Ba1 and Ba2": "8 Te at 3.35 to 4.09 Å [more Te from 4.39 Å]", "Au": "4 Te (1 at 2.75, 1 at 2.76 and 2 at 2.77 Å) and 2 Pa at 3.47 Å [AuTe₄ tetrahedron, angles 103 to 111°]", "Pa": "6 Te at 2.93 to 3.09 Å and 2 Au at 3.47 Å [PaTe₆ octahedron, angles 84 to 99°]", "Te1": "2 Au at 2.77 Å, 1 Pa at 2.93 Å and 2 Ba at 3.96 and 4.09 Å", "Te2": "1 Au at 2.76 Å, 2 Pa at 3.09 Å and 3 Ba (1 at 3.66 and 2 at 3.69 Å)", "Te3": "2 Pa at 3.06 Å (96° apart) and 3 Ba (1 at 3.65 and 2 at 3.69 Å)", "Te4": "1 Pa at 3.01 Å and 4 Ba (2 at 3.48 and 2 at 3.51 Å)", "Te5": "1 Au at 2.75 Å and 4 Ba (2 at 3.35 and 2 at 3.36 Å)"}, "lowest_mixture_of_other_formulas": [{"formula": "BaTe", "space_group": "Fm-3m", "share_of_atoms": 0.444, "formation_energy_eV_per_atom": -2.114, "structure_is_from": "the Materials Project"}, {"formula": "PaTe3", "space_group": "P2_1/m", "share_of_atoms": 0.444, "formation_energy_eV_per_atom": -0.881, "structure_is_by_analogy": true}, {"formula": "Au", "share_of_atoms": 0.111}], "energy_above_that_mixture_meV_per_atom": 0}, "structure": {"cell": {"a": 4.534, "b": 19.788, "c": 13.886}, "sites": [["Ba", "4a", 0, 0.1101, 0], ["Ba", "4a", 0, 0.1202, 0.3636], ["Au", "4a", 0, 0.4267, 0.0929], ["Pa", "4a", 0, 0.1906, 0.6824], ["Te", "4a", 0, 0.0429, 0.6985], ["Te", "4a", 0, 0.2935, 0.0333], ["Te", "4a", 0, 0.3034, 0.3304], ["Te", "4a", 0, 0.3428, 0.6808], ["Te", "4a", 0, 0.4982, 0.9227]], "relaxed_in": "r²SCAN+rVV10", "before_relaxation": {"source": "a calculated one from the Alexandria database", "space_group": "Cmc2_1", "cell": {"a": 4.575, "b": 20.379, "c": 13.943}, "sites": [["Ba", "4a", 0, 0.1152, 0], ["Ba", "4a", 0, 0.1154, 0.372], ["Au", "4a", 0, 0.4234, 0.1118], ["Pa", "4a", 0, 0.1957, 0.6918], ["Te", "4a", 0, 0.0527, 0.7214], ["Te", "4a", 0, 0.2943, 0.0426], ["Te", "4a", 0, 0.2959, 0.3388], ["Te", "4a", 0, 0.3441, 0.6871], ["Te", "4a", 0, 0.4983, 0.945]]}}, "notes_on_the_results": {"notes": ["With a gap as narrow as this crystal's, r²SCAN+rVV10 can put the wrong valley lowest, as it does in Ge.", "Through its 8 Te, Ba1 shares faces with 3 Ba, edges with 3 Ba, 2 Au and 3 Pa, and corners with 4 Ba, 1 Au and 3 Pa. Through its 8 Te, Ba2 shares faces with 3 Ba, edges with 3 Ba, 2 Au and 3 Pa, and corners with 4 Ba, 2 Au and 3 Pa. Through its 4 Te, Au shares edges with 4 Ba and 2 Pa, and corners with 3 Ba and 2 Au (Au–Te–Au 110°). Through its 6 Te, Pa shares edges with 6 Ba, 2 Au and 2 Pa, and corners with 6 Ba.", "No lower state came from starting with parallel or opposed spins.", "The band gap is indirect, from Γ to a point near k = (0.4, 0.78, 0.08). The least direct gap lies at a point near k = (0.04, 1, 0). Here k is in the reciprocal axes of the conventional cell."]}, "run_times": {"relaxation_and_ground_state": ["The learned potential PET-MAD, first guess at the structure, which DFT may not use (18 atoms): 15 s on 4 vCPUs (AMD EPYC).", "r²SCAN+rVV10 single point, 6 runs (18 atoms): from 34 s (20 k-points, light settings) to 81 s (20 k-points, spin-polarised) on 4 vCPUs (Intel Xeon), summing to 6.0 min.", "r²SCAN+rVV10 single point, 5 runs: from 18 s (18 atoms, 20 k-points, spin-polarised, light settings) to 48 s (36 atoms, 10 k-points, spin-polarised, light settings) on 16 vCPUs (Intel Xeon), summing to 2.9 min.", "r²SCAN+rVV10 relaxation (18 atoms, 40 k-points, 9 steps): 76 s on 16 vCPUs (Intel Xeon).", "r²SCAN+rVV10 single point with band energies, 3 runs (18 atoms, 40 k-points): from 22 s (bands at 8 k-points) to 55 s (bands at 67 k-points) on 16 vCPUs (Intel Xeon), summing to 2.0 min.", "r²SCAN+rVV10+SOC single point with band energies (18 atoms, 20 k-points, bands at 13 k-points): 86 s on 16 vCPUs (Intel Xeon).", "Together these used 2.5 vCPU-hours."]}}